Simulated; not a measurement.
{"material": "amorphous SiO₂/largely crystalline HfO₂ with an oxide layer of 75% Ga and 25% Ge", "family": "dipole layers between amorphous silica and largely crystalline hafnia", "design": {"dopant": "Ge", "codopant": "Ga", "share": 75}, "added_cations_1e14_per_cm2": {"Ga": 5.44, "Ge": 1.81}, "method": "Learned potentials made this structure. NEP89 quenched the two films, and PET-MAD relaxed them, and then, with every mass set to 25 u, melted the middle of the stack at 5000 K, held it at 3200 K for 4.5 ps, cooled it to 1400 K in 9 ps and then to 100 K, and relaxed it. r²SCAN at 500 eV (PAW, Γ point, dipole correction) then relaxed it for up to 12 steps, towards 0.12 eV/Å. Atoms tagged 0 stayed where the potentials put them, and those tagged 2 moved as one body. The undoped stacks' and crystalline oxides' values were calculated beforehand in the DFT code, with the same PAW files. A threshold shift is the vacuum step of a blank, which is the same stack with a layer of HfO₂, less this stack's.", "check_against_measurements": "This method missed its check: for six elements, differences between mean shifts were 0.32 V off, where 0.25 was allowed and predicting no change gives 0.44. That supports a large change's direction, and not its size. The other quantities are unchecked. No measured shift was compared for Ga. No measured shift was compared for Ge.", "limits": "There is no silicon channel, gate metal or fixed charge, and the layer was put at the interface by hand. The potentials have no explicit long-range electrostatics. PET-MAD's energies favour large dipoles more than r²SCAN's do, so it probably exaggerates differences between layers. The slab's free faces can set its gap. The melt's height is fixed by an assumed volume for each oxide, which the added thickness mostly repeats.", "note": "This is one small glass. Its step scatters from glass to glass by 0.6 to 1.2 V, depending on the layer, so only the mean of many is a prediction. A state's shares are as the DFT code divides it among the atoms, and another division would give other shares.", "zero_of_the_shifts": "The blank only adds HfO₂ to HfO₂, which should shift nothing, yet its vacuum step lies 0.26 ± 0.05 V from that of the stack with no layer, for an unknown cause. So the zero of these shifts is unsure by about that much, and those from the blank were mostly more negative than the measured ones.", "threshold_shift_of_all_cells_V": {"mean": 0.175, "standard_error": 0.072, "cells": 128, "mean_from_the_stack_with_no_layer": 0.44}, "r2SCAN": {"vacuum_step_hafnia_less_silica_eV": -0.954, "slab_gap_eV": 3.608, "highest_filled_state_shares": {"O": 0.96, "Si": 0.0, "Hf": 0.04, "Ga": 0.0, "Ge": 0.0}, "lowest_empty_state_shares": {"O": 0.56, "Si": 0.02, "Hf": 0.2, "Ga": 0.15, "Ge": 0.07}, "threshold_shift_V": -0.336, "largest_force_left_eV_per_angstrom": 0.049, "dopants": {"Ga": {"effective_coordination_number": 4.01, "oxygen_bond_angstrom": 1.852, "share_of_its_oxygens_on_Si": 0.33, "share_of_its_oxygens_on_Hf": 0.71}, "Ge": {"effective_coordination_number": 3.93, "oxygen_bond_angstrom": 1.75, "share_of_its_oxygens_on_Si": 0.12, "share_of_its_oxygens_on_Hf": 0.75}}, "Si_O_Si_bridges": 42, "oxygens_on_one_Si": 12, "O_O_bonds": 0}, "structure_from_the_learned_potentials": {"cell_angstrom": [10.5, 10.5, 29.0], "elements": "O O O Si O Si Si Si Si O O O Si O O Si O O Si O Si O O Si O Si O Si O Si O O O O O Si O O Si O Si O O O O O O Si O O O O O O O Si O Si Si Si Si O Si O O O O O Si O O O O Hf O Hf Hf O O O O O O O O O Hf Hf O O O Hf O Hf O O O O Hf O Hf O O O Hf O Hf Hf O O O O Hf Hf Hf O Hf Hf O Hf O O O Hf Hf Hf O O O Hf O Hf O O O O O O O O Hf O O O Ga Ga O O Ga O O O O O Ga Ga O O Ge O O O O Ga Ge", "tags": "101001111001011111000011000010001111110101010010000100011110101101010100221221221222211121211122222122112111212212211112111122121221112121111222111111111111111111111", "positions_angstrom": [[2.825, 5.383, 10.346], [8.64, 5.703, 7.767], [2.377, 9.812, 9.359], [5.654, 4.928, 6.957], [6.681, 10.021, 9.066], [5.995, 0.953, 9.346], [0.858, 6.745, 15.838], [2.574, 6.335, 11.638], [1.615, 4.828, 9.442], [6.353, 4.644, 8.403], [8.553, 8.902, 7.648], [0.924, 2.586, 12.614], [1.719, 0.686, 8.748], [7.956, 9.865, 12.414], [8.866, 5.295, 12.681], [6.955, 8.98, 13.328], [4.589, 0.78, 10.157], [10.489, 9.327, 12.235], [2.967, 1.622, 6.178], [2.766, 3.223, 5.868], [8.082, 9.222, 9.146], [2.188, 3.916, 8.236], [8.404, 8.162, 10.394], [1.468, 2.629, 11.062], [8.873, 7.211, 5.62], [7.969, 4.474, 8.614], [9.904, 9.843, 5.608], [2.728, 4.519, 6.821], [6.572, 4.07, 11.842], [0.227, 0.651, 6.148], [0.451, 7.987, 6.989], [4.494, 1.259, 5.685], [6.565, 6.491, 11.296], [9.108, 10.322, 9.974], [8.362, 4.752, 10.148], [2.943, 8.32, 9.624], [1.154, 1.433, 10.054], [5.64, 8.638, 12.435], [8.563, 2.838, 6.226], [3.089, 2.847, 11.004], [8.208, 5.837, 6.196], [6.918, 1.898, 10.308], [2.876, 1.287, 7.773], [5.254, 1.972, 12.372], [8.455, 3.114, 7.839], [5.592, 3.574, 6.092], [10.232, 5.664, 15.138], [9.53, 8.482, 6.435], [0.432, 0.506, 7.764], [6.58, 5.996, 6.149], [1.726, 0.815, 5.486], [2.086, 7.73, 10.918], [4.114, 5.325, 7.082], [0.811, 6.047, 8.775], [7.326, 1.817, 5.81], [9.124, 9.423, 11.355], [2.97, 0.808, 12.415], [3.998, 1.562, 11.446], [5.218, 7.406, 11.481], [1.43, 6.865, 7.523], [6.708, 2.462, 11.818], [1.761, 5.754, 6.372], [7.612, 5.255, 11.506], [0.702, 3.934, 10.446], [8.563, 4.352, 5.54], [4.05, 6.568, 12.28], [5.712, 1.647, 7.924], [4.508, 8.032, 10.12], [5.797, 2.002, 6.353], [7.829, 2.13, 12.909], [2.737, 7.598, 8.153], [9.898, 2.016, 5.844], [8.092, 3.059, 21.7], [9.566, 10.058, 23.085], [8.818, 0.051, 16.47], [9.568, 3.058, 23.085], [1.729, 8.308, 21.982], [6.544, 8.192, 19.815], [0.362, 4.806, 23.452], [2.842, 6.558, 21.697], [9.354, 3.37, 14.841], [5.563, 6.56, 21.503], [8.421, 1.31, 23.513], [3.17, 4.808, 23.511], [8.09, 6.562, 21.701], [2.516, 3.463, 17.714], [3.647, 2.974, 19.399], [2.354, 1.36, 14.206], [0.361, 8.309, 23.455], [4.854, 7.573, 15.426], [5.562, 10.059, 21.504], [5.638, 9.991, 19.299], [5.844, 6.22, 17.9], [0.475, 6.64, 19.281], [0.315, 3.058, 21.497], [5.61, 1.308, 23.46], [2.844, 3.059, 21.696], [8.421, 8.311, 23.514], [4.316, 3.057, 23.087], [2.697, 9.758, 14.327], [6.979, 1.31, 21.989], [3.169, 1.309, 23.51], [0.065, 2.365, 17.119], [5.82, 10.168, 17.187], [6.981, 4.809, 21.987], [0.773, 10.376, 17.855], [4.919, 6.752, 19.602], [2.409, 9.897, 18.902], [0.313, 10.057, 21.498], [7.783, 6.534, 16.309], [0.313, 6.559, 21.498], [8.422, 4.811, 23.512], [7.986, 5.939, 18.263], [6.977, 8.31, 21.99], [1.731, 4.807, 21.982], [1.794, 1.736, 19.758], [4.263, 9.472, 15.641], [0.23, 4.351, 13.469], [0.722, 7.122, 17.364], [4.313, 10.058, 23.088], [3.126, 9.378, 17.146], [0.628, 7.964, 14.862], [4.061, 8.527, 19.386], [5.784, 5.978, 15.928], [1.73, 1.309, 21.981], [9.566, 6.559, 23.084], [3.896, 1.329, 15.504], [5.61, 4.808, 23.457], [1.326, 4.804, 19.879], [4.314, 6.557, 23.087], [5.565, 3.058, 21.503], [7.204, 2.964, 19.139], [9.115, 7.147, 19.232], [7.679, 3.913, 17.354], [3.168, 8.308, 23.509], [1.536, 8.27, 19.839], [0.361, 1.309, 23.452], [9.074, 2.457, 19.3], [1.85, 3.384, 14.845], [3.99, 0.721, 19.294], [0.384, 3.094, 19.229], [2.841, 10.059, 21.698], [8.09, 10.06, 21.701], [5.609, 8.308, 23.462], [7.568, 3.126, 14.395], [5.077, 2.469, 16.372], [4.469, 4.236, 15.882], [9.925, 4.862, 18.09], [0.891, 9.352, 13.824], [0.587, 0.545, 14.906], [6.772, 1.12, 19.842], [4.09, 4.879, 19.697], [7.754, 7.688, 13.82], [7.131, 4.857, 19.839], [9.408, 3.744, 16.658], [7.127, 0.221, 15.998], [1.506, 5.653, 12.672], [2.271, 5.89, 15.769], [10.418, 0.652, 16.61], [6.327, 9.855, 14.575], [6.699, 2.026, 15.627], [5.285, 2.768, 18.168], [6.936, 4.872, 14.573], [8.403, 6.17, 14.513], [2.692, 4.246, 16.147]]}, "structure_after_r2SCAN": {"cell_angstrom": [10.5, 10.5, 29.0], "elements": "O O O Si O Si Si Si Si O O O Si O O Si O O Si O Si O O Si O Si O Si O Si O O O O O Si O O Si O Si O O O O O O Si O O O O O O O Si O Si Si Si Si O Si O O O O O Si O O O O Hf O Hf Hf O O O O O O O O O Hf Hf O O O Hf O Hf O O O O Hf O Hf O O O Hf O Hf Hf O O O O Hf Hf Hf O Hf Hf O Hf O O O Hf Hf Hf O O O Hf O Hf O O O O O O O O Hf O O O Ga Ga O O Ga O O O O O Ga Ga O O Ge O O O O Ga Ge", "tags": "101001111001011111000011000010001111110101010010000100011110101101010100221221221222211121211122222122112111212212211112111122121221112121111222111111111111111111111", "positions_angstrom": [[2.791, 5.386, 10.358], [8.64, 5.703, 7.767], [2.352, 9.812, 9.355], [5.654, 4.928, 6.957], [6.681, 10.021, 9.066], [5.966, 0.934, 9.331], [0.644, 6.76, 15.722], [2.502, 6.343, 11.638], [1.603, 4.825, 9.436], [6.353, 4.644, 8.403], [8.553, 8.902, 7.648], [0.814, 2.585, 12.546], [1.719, 0.686, 8.748], [7.862, 9.937, 12.363], [8.712, 5.326, 12.621], [6.835, 9.037, 13.242], [4.548, 0.786, 10.122], [10.407, 9.345, 12.16], [2.967, 1.622, 6.178], [2.766, 3.223, 5.868], [8.082, 9.222, 9.146], [2.188, 3.916, 8.236], [8.359, 8.175, 10.398], [1.419, 2.635, 11.025], [8.873, 7.211, 5.62], [7.969, 4.474, 8.614], [9.904, 9.843, 5.608], [2.728, 4.519, 6.821], [6.441, 4.082, 11.688], [0.227, 0.651, 6.148], [0.451, 7.987, 6.989], [4.494, 1.259, 5.685], [6.482, 6.504, 11.225], [9.082, 10.335, 9.944], [8.349, 4.752, 10.141], [2.899, 8.32, 9.618], [1.123, 1.431, 10.032], [5.559, 8.675, 12.316], [8.563, 2.838, 6.226], [3.038, 2.877, 10.96], [8.208, 5.837, 6.196], [6.898, 1.883, 10.262], [2.876, 1.287, 7.773], [5.2, 1.98, 12.319], [8.455, 3.114, 7.839], [5.592, 3.574, 6.092], [10.042, 5.713, 14.99], [9.53, 8.482, 6.435], [0.432, 0.506, 7.764], [6.58, 5.996, 6.149], [1.726, 0.815, 5.486], [2.033, 7.735, 10.902], [4.114, 5.325, 7.082], [0.811, 6.047, 8.775], [7.326, 1.817, 5.81], [9.039, 9.459, 11.333], [2.873, 0.841, 12.324], [3.94, 1.58, 11.397], [5.139, 7.406, 11.431], [1.43, 6.865, 7.523], [6.636, 2.482, 11.735], [1.761, 5.754, 6.372], [7.507, 5.263, 11.439], [0.655, 3.938, 10.406], [8.563, 4.352, 5.54], [3.984, 6.586, 12.272], [5.712, 1.647, 7.924], [4.455, 8.018, 10.071], [5.797, 2.002, 6.353], [7.77, 2.21, 12.818], [2.737, 7.598, 8.153], [9.898, 2.016, 5.844], [7.643, 2.997, 21.502], [9.117, 9.996, 22.887], [8.564, 0.027, 16.206], [9.118, 2.996, 22.887], [1.279, 8.246, 21.784], [6.145, 8.123, 19.612], [-0.088, 4.744, 23.254], [2.392, 6.496, 21.499], [9.119, 3.445, 14.758], [5.113, 6.498, 21.305], [7.971, 1.247, 23.315], [2.72, 4.746, 23.313], [7.641, 6.499, 21.503], [2.21, 3.417, 17.545], [3.277, 2.918, 19.239], [2.124, 1.405, 14.064], [-0.088, 8.247, 23.258], [4.602, 7.623, 15.233], [5.112, 9.996, 21.306], [5.249, 9.947, 19.117], [5.468, 6.204, 17.68], [0.075, 6.586, 19.114], [-0.134, 2.995, 21.299], [5.161, 1.246, 23.262], [2.395, 2.996, 21.499], [7.972, 8.248, 23.316], [3.866, 2.995, 22.889], [2.499, 9.808, 14.185], [6.53, 1.248, 21.791], [2.719, 1.247, 23.312], [-0.25, 2.34, 16.987], [5.543, 10.208, 17.031], [6.531, 4.747, 21.789], [0.455, 10.3, 17.649], [4.523, 6.699, 19.389], [2.048, 9.841, 18.742], [-0.137, 9.995, 21.3], [7.488, 6.514, 16.166], [-0.136, 6.497, 21.3], [7.973, 4.749, 23.314], [7.59, 5.929, 18.115], [6.528, 8.248, 21.792], [1.282, 4.745, 21.784], [1.392, 1.662, 19.571], [4.031, 9.516, 15.503], [0.065, 4.373, 13.39], [0.434, 7.101, 17.241], [3.863, 9.996, 22.89], [2.873, 9.401, 16.987], [0.472, 7.995, 14.771], [3.656, 8.467, 19.214], [5.488, 6.002, 15.714], [1.28, 1.247, 21.783], [9.117, 6.497, 22.887], [3.643, 1.38, 15.363], [5.161, 4.746, 23.259], [0.95, 4.734, 19.696], [3.864, 6.495, 22.889], [5.116, 2.996, 21.305], [6.824, 2.924, 18.989], [8.733, 7.145, 19.041], [7.302, 3.889, 17.204], [2.719, 8.246, 23.311], [1.127, 8.224, 19.662], [-0.088, 1.247, 23.255], [8.68, 2.388, 19.081], [1.588, 3.428, 14.732], [3.616, 0.678, 19.13], [-0.004, 3.03, 19.079], [2.391, 9.997, 21.5], [7.64, 9.997, 21.503], [5.16, 8.246, 23.264], [7.347, 3.181, 14.284], [4.821, 2.511, 16.214], [4.203, 4.255, 15.716], [9.542, 4.852, 17.964], [0.73, 9.382, 13.755], [0.372, 0.578, 14.77], [6.373, 1.066, 19.664], [3.713, 4.831, 19.498], [7.648, 7.76, 13.742], [6.712, 4.821, 19.661], [9.054, 3.706, 16.574], [6.862, 0.269, 15.861], [1.401, 5.66, 12.636], [2.07, 5.926, 15.705], [10.14, 0.647, 16.432], [6.111, 9.897, 14.436], [6.435, 2.06, 15.46], [4.935, 2.728, 18.019], [6.689, 4.916, 14.383], [8.2, 6.194, 14.416], [2.436, 4.264, 16.035]]}, "run_times": ["melt and quench of 2 cells with the learned potential PET-MAD, 64 runs (165 atoms): 2,608 to 5,691 s each on 4 vCPUs (AMD EPYC, Intel Xeon).", "r²SCAN relaxation, 128 runs (165 atoms): 103 to 816 s each on 16 vCPUs (AMD EPYC, Intel Xeon).", "HSE06 single point, 4 runs (165 atoms): 396 to 759 s each on 16 vCPUs (AMD EPYC)."]}